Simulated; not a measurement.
{"formula": "AlTa3(PO4)6", "space_group": "R3", "property": "piezoelectric response", "method": {"name": "r²SCAN, from the Berry phases and stresses of strained cells, the Born charges and the vibrations at Γ, at 0 K", "program": "dft", "known_error": "In our tests of r²SCAN on three crystals like wurtzite, d₃₃ was 2 to 20% from the measured one, and a soft crystal's coefficients, or those whose electrons' and atoms' parts largely cancel, can be much further off."}, "notes": ["The coefficients are the independent ones of one domain, in Voigt's notation, with x along a and y in the plane of a and b. e is for a held strain, and d for a free crystal. Both change sign in the inverted crystal.", "The values leave out spin–orbit coupling.", "The remaining notes are on the crystal's structure and ground state.", "In a wide-gap oxide of Ti, V, Nb, Ta, Mo or W, the gap in r²SCAN is typically 0 to 15% below the measured edge of absorption, by our tests."], "caution": "Some of these results are doubtful; see the notes after them.", "values": {"largest_longitudinal_e_C_per_m2": 0.1, "largest_longitudinal_d_pC_per_N": 1.8, "largest_shear_d_pC_per_N": 2.1, "size_of_hydrostatic_d_pC_per_N": 1.2, "largest_longitudinal_g_mV_m_per_N": 23.5, "largest_thickness_coupling_k2_percent": 0.2, "largest_shear_thickness_coupling_k2_percent": 0.2, "largest_clamped_film_e31f_C_per_m2": 0.14, "largest_harvesting_figure_GPa": 0.24, "e_C_per_m2": {"e11": 0.01, "e14": -0.05, "e15": 0.06, "e22": 0.05, "e31": -0.05, "e33": -0.1}, "d_pC_per_N": {"d11": 0.0, "d14": -0.9, "d15": 0.8, "d22": 0.3, "d31": 0.3, "d33": -1.8}, "elastic_constants_GPa": {"C11": 212, "C12": 80.8, "C13": 78.5, "C33": 83.8, "C44": 62.1, "C14": -11.8, "C15": 2.7}}, "structure": {"cell": {"a": 8.584, "c": 22.076}, "sites": [["Al", "3a", 0, 0, 0.0004], ["Ta", "3a", 0, 0, 0.2169], ["Ta", "3a", 0, 0, 0.4994], ["Ta", "3a", 0, 0, 0.7151], ["P", "9b", 0.0045, 0.7272, 0.1042], ["P", "9b", 0.0144, 0.296, 0.6083], ["O", "9b", 0.0183, 0.1975, 0.265], ["O", "9b", 0.0324, 0.2005, 0.5517], ["O", "9b", 0.0357, 0.8303, 0.7633], ["O", "9b", 0.0415, 0.844, 0.0501], ["O", "9b", 0.1641, 0.6927, 0.8294], ["O", "9b", 0.1668, 0.4674, 0.329], ["O", "9b", 0.1645, 0.6966, 0.1156], ["O", "9b", 0.1799, 0.4722, 0.6177]], "relaxed_in": "r²SCAN", "starting_structure": "a guess, made by putting other elements into another crystal's structure, and relaxing or resizing it with learned potentials"}, "ground_state": {"method": "r²SCAN", "program": "dft", "energy_above_hull_meV_per_atom": 0, "magnetic_order": "none"}, "notes_on_the_results": {"notes": ["The longitudinal e is largest in size along c, at −0.10 C/m². Of that, −0.04 comes from the electrons with the atoms held, and −0.06 from the atoms' shifts, to which the vibration at 139 cm⁻¹ (45% Ta, 41% O and 12% P, by kinetic energy) gives −0.17.", "A plate's most nearly longitudinal thickness vibration has a coupling k² of up to 0.2%, with the plate's normal along c. Along it, the static permittivity with the cell held is 8.8, and the stiffness against stretching is 84 GPa. A shear thickness vibration's k² is up to 0.2%, with the normal along (x, y, z) = (0.02, 0.44, 0.90). Its motion is along (x, y, z) = (−0.10, −0.64, 0.76), with an e of 0.06 C/m² in size and a stiffness at zero field of 31.0 GPa. The static permittivity along that normal is 8.9.", "In a film that its substrate holds in the plane, the transverse coefficient e₃₁,f, which is the charge on its faces for a stretch in the plane, is up to 0.14 C/m² in size, with the film's normal along (x, y, z) = (0.17, 0.77, 0.62). With that normal, e₃₁,f is −0.14 C/m² for a stretch along (x, y, z) = (0.66, 0.37, −0.65), against −0.02 for one across that. Of the −0.14, −0.02 comes from the electrons with the atoms held, and −0.12 from the atoms' shifts, to which the vibration at 183 cm⁻¹ (55% O, 21% Ta and 18% P, by kinetic energy) gives −0.09. The harvesting figure e₃₁,f²/ε is up to 0.24 GPa, with the normal along (x, y, z) = (0.17, 0.77, 0.62), where the film's relative permittivity is 9.0.", "In size, the largest longitudinal d is 1.8 pC/N, along c. The largest voltage coefficient g of a plate with electrodes on its faces, which is d over the free crystal's permittivity, both along its normal, is 23.5 mV m/N, along c. The largest shear coefficient of any cut is 2.1 pC/N in size, with the field along (x, y, z) = (0.00, 0.57, 0.82), and the shear in a plane that contains the field. The hydrostatic coefficient, which is the polarisation that an equal pressure on all sides gives, is 1.2 pC/N in size. For a field along the polar axis, in whichever sense gives the larger result, the least of the three principal strain coefficients is −0.3 pC/N. That is no further from zero than its error of 0.8 pC/N, so its sign isn't settled."]}, "run_times": {"this_property": ["r²SCAN DFPT Γ-point phonons, permittivity and Born charges with their ground state (34 atoms, 25 k-points, further k-points of its own for the field's response): 94 s on 16 vCPUs (Intel Xeon).", "r²SCAN single point with Berry-phase polarisation (34 atoms, 3×3×3 k-mesh): 33 s on 4 vCPUs (Intel Xeon).", "r²SCAN single point with Berry-phase polarisation, 4 runs (34 atoms, 3×3×3 k-mesh): 15 to 23 s each on 16 vCPUs (Intel Xeon), summing to 77 s.", "Together these used 48 vCPU-minutes."]}}